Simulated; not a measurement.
{"material": "amorphous Hf₉₅Y₅ oxide", "family": "amorphous high-κ oxides", "design": {"base": "Hf", "second": "Y", "second_percent": 5, "third": null, "third_percent": 0, "fourth": null, "fourth_percent": 0, "nitrogen": 0}, "nominal_atomic_percent": {"Hf": 31.93, "O": 66.39, "Y": 1.68}, "method": "One cell of this glass, which learned potentials quenched from the melt and DFT then relaxed. One cell's values scatter about the glass's. Springs kept the hot anions from pairing. So fast a quench leaves more disorder than a real glass has, and the composition may really crystallise or unmix. VASP then calculated the cells in r²SCAN+rVV10 at one k-point, without spin. A cell counts as relaxed if no force is over 0.15 eV/Å. A learned potential proposes how the ions follow a strain or a field, and directions in which it slides are pinned. That can leave one cell's modulus a fifth too high. The moduli are Voigt's averages, an upper bound. Neighbours are counted within 1.32 times the cation's usual distance to its three nearest anions, and their means are over the cations. The mean bond length averages each kind of bond's median. The formation energy is from the elements' crystals and molecules, whose runs had their own cutoff and k-meshes, with no correction. The electrons' responses are plain r²SCAN's. The spectrum is of independent electrons on a finer mesh, with the empty bands raised by HSE06's shift. Tauc's line is fitted where α is 30,000 to 200,000 per cm, and no gap is given where it ends well below the cells' lowest transitions. The index is at 633 nm, from ε∞ in a finite field, with that spectrum's dispersion.", "check_against_measurements": {"summary": "Against measurements on dense films and bulk glasses of oxides and oxynitrides, this method's mean error, and its root-mean-square error in a change, were: density 1% low and 5% (45 cases); Young's modulus 18% low and 21% (29 cases); index 1% high and 3% (34 cases); dielectric constant κ 3% low and 37% (76 cases); Tauc gap 13% low and 23% (31 cases, and 1 with no value). Over amorphous materials of all sorts, they were 1% high and 2% for 50 bond lengths, and 1% high and 13% for 53 coordination numbers. No formation energy or thermal conductivity was compared.", "properties": {"density": {"bar": "met", "least_change_taken_as_resolved": "12%"}, "Young's modulus": {"bar": "missed, with an error in a change of 21% (23% among films), against a bar of 11% and 64% for predicting no change", "least_change_taken_as_resolved": "26%"}, "refractive index": {"bar": "missed, with an error in a change of 4.1% among films, against a bar of 3.5% and 19% for predicting no change", "least_change_taken_as_resolved": "7%"}, "dielectric constant κ": {"bar": "missed, with an error in a change of 37% (45% among films), against a bar of 15% and 90% for predicting no change", "least_change_taken_as_resolved": "57%"}, "Tauc gap": {"bar": "missed, with an error in a change of 23%, against a bar of 9% and 39% for predicting no change", "least_change_taken_as_resolved": "26%"}, "mean bond length": {"bar": "missed, with an error in a change of 2.7% among films, against a bar of 2% and 22% for predicting no change", "least_change_taken_as_resolved": "4%"}, "mean coordination number": {"bar": "missed, with an error in a change of 13% (15% among films), against a bar of 10% and 69% for predicting no change", "least_change_taken_as_resolved": "17%"}}}, "atoms_in_the_cell": {"Hf": 32, "O": 67, "Y": 2}, "density_g_per_cm3": 9.176, "youngs_modulus_gpa": 148.876, "mean_coordination": 6.441, "mean_bond_length_angstrom": 2.121, "formation_energy_ev_per_atom": -3.743, "static_dielectric_constant": 17.763, "refractive_index": 2.074, "tauc_gap_ev": 5.583, "bulk_modulus_gpa": 111.792, "shear_modulus_gpa": 58.244, "electronic_dielectric_constant": 4.179, "hse06_gap_between_levels_at_gamma_ev": 5.597, "failures": [], "structure_from_the_learned_potential": {"cubic_cell_side_angstrom": 10.826, "positions_angstrom": {"Hf": [[9.459, 10.19, 6.787], [1.366, 6.239, 10.414], [0.029, 9.011, 1.55], [4.777, 8.087, 0.25], [2.608, 7.155, 3.235], [0.013, 1.32, 10.517], [5.793, 3.763, 2.73], [4.544, 5.599, 5.671], [1.822, 9.561, 8.436], [4.168, 5.619, 8.738], [1.452, 10.448, 4.929], [2.924, 0.075, 0.573], [9.9, 7.421, 4.45], [9.74, 4.102, 9.652], [7.877, 1.964, 4.822], [7.937, 9.768, 3.698], [7.121, 5.76, 0.153], [9.17, 4.422, 2.4], [4.338, 9.187, 5.517], [6.695, 7.713, 8.181], [10.569, 2.444, 6.856], [7.492, 2.372, 8.238], [10.799, 1.621, 3.034], [5.117, 0.304, 2.873], [2.077, 3.82, 1.469], [5.347, 2.851, 10.497], [2.676, 2.616, 8.908], [4.818, 1.872, 6.097], [5.297, 10.59, 8.99], [9.937, 7.608, 8.693], [2.163, 3.613, 4.561], [1.284, 5.854, 7.117]], "O": [[8.933, 1.189, 7.455], [0.729, 3.663, 3.052], [6.949, 10.448, 2.108], [10.596, 6.977, 6.418], [7.756, 3.159, 3.169], [3.327, 0.804, 2.348], [0.607, 10.539, 3.02], [3.588, 9.466, 9.463], [3.318, 6.751, 10.246], [9.045, 5.089, 0.456], [3.236, 6.406, 7.104], [3.295, 3.294, 0.007], [7.907, 10.812, 5.458], [7.34, 5.352, 2.22], [5.488, 4.544, 0.831], [6.563, 7.493, 1.047], [8.922, 0.746, 3.235], [3.179, 1.671, 7.292], [0.551, 2.651, 8.827], [8.431, 8.553, 7.507], [6.341, 9.07, 9.679], [9.215, 8.614, 2.67], [5.82, 2.005, 1.51], [6.645, 1.242, 9.874], [4.079, 1.219, 9.913], [7.915, 7.857, 4.629], [2.517, 9.551, 6.61], [5.793, 9.457, 4.017], [4.699, 10.003, 0.961], [2.392, 5.711, 4.717], [2.688, 9.006, 4.146], [5.669, 6.612, 9.684], [9.085, 2.149, 9.948], [10.544, 9.572, 8.487], [10.716, 5.672, 8.756], [10.437, 9.421, 5.192], [0.435, 0.514, 6.641], [5.387, 9.077, 7.255], [1.999, 5.872, 1.559], [0.634, 4.319, 0.045], [4.219, 7.416, 2.078], [9.817, 2.48, 4.943], [1.039, 3.979, 6.315], [6.829, 2.868, 6.314], [5.737, 6.089, 7.218], [2.257, 4.789, 8.782], [4.616, 3.63, 8.647], [3.908, 3.66, 5.683], [1.634, 0.479, 9.632], [5.92, 0.955, 7.51], [0.664, 7.676, 3.075], [3.531, 3.72, 2.955], [5.756, 5.14, 4.176], [4.087, 0.31, 5.009], [10.653, 7.612, 10.752], [8.202, 6.726, 9.322], [9.912, 10.627, 0.558], [1.351, 7.58, 8.599], [1.286, 1.739, 1.171], [4.487, 7.325, 4.702], [9.709, 2.551, 1.532], [7.123, 3.884, 9.693], [1.538, 1.657, 4.529], [1.912, 9.232, 0.86], [5.802, 1.908, 4.107], [9.714, 5.579, 3.844], [9.127, 3.669, 7.739]], "Y": [[7.972, 1.14, 1.031], [6.245, 7.127, 3.214]]}}, "structure_relaxed_by_dft": {"cubic_cell_side_angstrom": 10.8, "positions_angstrom": {"Hf": [[9.433, 10.174, 6.775], [1.364, 6.214, 10.375], [0.018, 8.98, 1.527], [4.754, 8.075, 0.248], [2.598, 7.128, 3.227], [10.794, 1.386, 10.51], [5.776, 3.756, 2.719], [4.55, 5.567, 5.668], [1.815, 9.553, 8.431], [4.179, 5.587, 8.727], [1.455, 10.424, 4.926], [2.897, 0.093, 0.594], [9.882, 7.4, 4.439], [9.672, 4.142, 9.601], [7.856, 1.964, 4.792], [7.915, 9.74, 3.694], [7.11, 5.757, 0.166], [9.175, 4.397, 2.391], [4.325, 9.142, 5.504], [6.683, 7.69, 8.163], [10.533, 2.451, 6.838], [7.459, 2.379, 8.211], [10.772, 1.601, 3.038], [5.104, 0.294, 2.861], [2.06, 3.804, 1.458], [5.329, 2.848, 10.474], [2.657, 2.592, 8.888], [4.814, 1.865, 6.077], [5.283, 10.568, 8.971], [9.921, 7.58, 8.632], [2.132, 3.618, 4.552], [1.313, 5.852, 7.085]], "O": [[8.902, 1.197, 7.442], [0.704, 3.66, 3.038], [6.94, 10.422, 2.098], [10.571, 6.979, 6.424], [7.746, 3.123, 3.11], [3.31, 0.811, 2.378], [0.617, 10.502, 3.017], [3.577, 9.447, 9.455], [3.314, 6.728, 10.218], [9.041, 5.101, 0.475], [3.261, 6.404, 7.103], [3.291, 3.318, 10.785], [7.889, 10.795, 5.445], [7.328, 5.329, 2.22], [5.469, 4.544, 0.826], [6.549, 7.49, 1.05], [8.902, 0.742, 3.228], [3.178, 1.632, 7.286], [0.528, 2.647, 8.785], [8.406, 8.535, 7.485], [6.336, 9.051, 9.661], [9.19, 8.581, 2.66], [5.784, 1.995, 1.508], [6.622, 1.241, 9.849], [4.06, 1.214, 9.908], [7.898, 7.826, 4.62], [2.511, 9.521, 6.606], [5.784, 9.416, 4.01], [4.68, 9.993, 0.975], [2.357, 5.711, 4.745], [2.679, 8.966, 4.147], [5.662, 6.61, 9.668], [9.038, 2.174, 9.913], [10.524, 9.545, 8.464], [10.71, 5.651, 8.713], [10.407, 9.395, 5.179], [0.428, 0.514, 6.625], [5.364, 9.048, 7.249], [1.973, 5.856, 1.551], [0.618, 4.276, 0.029], [4.204, 7.398, 2.07], [9.789, 2.492, 4.912], [1.04, 3.966, 6.31], [6.8, 2.868, 6.284], [5.742, 6.055, 7.211], [2.261, 4.774, 8.743], [4.63, 3.588, 8.605], [3.88, 3.639, 5.669], [1.624, 0.509, 9.625], [5.916, 0.947, 7.486], [0.659, 7.657, 3.064], [3.514, 3.738, 2.946], [5.765, 5.108, 4.181], [4.079, 0.294, 5.003], [10.634, 7.586, 10.719], [8.198, 6.662, 9.275], [9.914, 10.622, 0.555], [1.364, 7.561, 8.578], [1.318, 1.731, 1.188], [4.472, 7.282, 4.685], [9.719, 2.525, 1.499], [7.112, 3.898, 9.68], [1.531, 1.661, 4.528], [1.915, 9.195, 0.862], [5.787, 1.906, 4.094], [9.686, 5.553, 3.855], [9.08, 3.677, 7.689]], "Y": [[7.944, 1.147, 1.026], [6.24, 7.1, 3.205]]}}, "run_times": ["melt and quench on the learned potential PET-MAD-S 1.6 (with VASP's single points, to correct its pressure), 5 runs (101 atoms): 8,477 to 12,310 s each on 4 vCPUs (AMD EPYC).", "r²SCAN+rVV10 relaxation in VASP, 6 runs (99 to 101 atoms): 269 to 2,681 s each on 16 vCPUs (AMD EPYC, Intel Xeon).", "r²SCAN response to a field in VASP, 4 runs (101 atoms): 1,623 to 1,997 s each on 16 vCPUs (AMD EPYC).", "r²SCAN+rVV10 force constants in VASP, 4 runs (101 atoms): 537 to 1,081 s each on 16 vCPUs (AMD EPYC, Intel Xeon).", "r²SCAN+rVV10 elastic constants in VASP, 6 runs (99 to 101 atoms): 896 to 1,448 s each on 16 vCPUs (AMD EPYC, Intel Xeon).", "HSE06 levels in VASP, 4 runs (101 atoms): 305 to 379 s each on 16 vCPUs (AMD EPYC).", "r²SCAN optical spectrum in VASP, 4 runs (101 atoms): 594 to 1,017 s each on 16 vCPUs (AMD EPYC).", "melt and quench on the learned potential PET-MAD-S 1.6 (99 atoms): 3,084 s on 4 vCPUs (Intel Xeon)."]}